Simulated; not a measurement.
{"formula": "Y3CuO", "space_group": "Cmcm", "property": "shifts of the vibrations at Γ with pressure", "method": {"name": "harmonic modes at Γ, from force constants by displacements in r²SCAN, in cells with 2% less and more volume, with the shape and atoms relaxed, in the same magnetic order", "program": "The DFT code, with our own scripts for the modes and their slopes", "known_error": "In our only test on a metal, Sb, the slope was nearly twice the measured one, while in 14 insulators without moments, half of 62 measured slopes, all under 10 cm⁻¹ per GPa, were met within 0.4."}, "notes": ["A Grüneisen parameter is −d ln ν/d ln V, and a slope is that times the frequency over the bulk modulus, both at zero pressure and 0 K.", "Under 50 cm⁻¹ neither a Grüneisen parameter nor a slope counts as a value, since a small error in the forces can change them much.", "In our tests, two codes' Grüneisen parameters differed by up to 0.15 for lines above 170 cm⁻¹, and mostly by up to 0.4 for those from 90 to 150, and none under 90 was compared. For a line near 90 cm⁻¹ that pressure softens fast, they were −5.9 and −4.4.", "In our tests on 20 non-magnetic metals in r²SCAN, 1.5 times the k-points along each axis changed the highest line's Grüneisen parameter by 3% or less in 18, and by 10 and 14% in the other two.", "The k-points can move a metal's low modes far: in our tests a denser mesh raised one by half in one metal, and made a large imaginary one real in another."], "caution": "Some of these results are doubtful; see the notes after them.", "structure": {"cell": {"a": 3.594, "b": 12.058, "c": 9.406}, "sites": [["Y", "4c", 0, 0.0663, 0.25], ["Y", "8f", 0, 0.3713, 0.0639], ["Cu", "4c", 0, 0.751, 0.25], ["O", "4a", 0, 0, 0]], "relaxed_in": "r²SCAN", "starting_structure": "a calculated one from the Alexandria database"}, "values": {"highest_mode_slope_cm-1_per_GPa": 7.4, "highest_mode_gruneisen_parameter": 1.99, "least_gruneisen_parameter_of_modes_from_50_cm-1": 1.0, "modes": [{"frequency_cm-1": 11, "symmetry": "B2u", "allowed_in": "infrared", "gruneisen_parameter": null, "slope_cm-1_per_GPa": null, "kinetic_energy_and_motion": "Y 85%"}, {"frequency_cm-1": 70, "symmetry": "B1u", "allowed_in": "infrared", "gruneisen_parameter": 1.1, "slope_cm-1_per_GPa": 0.9, "kinetic_energy_and_motion": "Y 79%, Cu 17%"}, {"frequency_cm-1": 87, "symmetry": "B1g", "allowed_in": "Raman", "gruneisen_parameter": 1.9, "slope_cm-1_per_GPa": 2.0, "kinetic_energy_and_motion": "Y 76%, Cu 24%"}, {"frequency_cm-1": 89, "symmetry": "B3g", "allowed_in": "Raman", "gruneisen_parameter": 2.0, "slope_cm-1_per_GPa": 2.2, "kinetic_energy_and_motion": "Y 62%, Cu 38%"}, {"frequency_cm-1": 96, "symmetry": "Au", "allowed_in": "neither Raman nor infrared", "gruneisen_parameter": 1.0, "slope_cm-1_per_GPa": 1.2, "kinetic_energy_and_motion": "Y 97%"}, {"frequency_cm-1": 97, "symmetry": "Ag", "allowed_in": "Raman", "gruneisen_parameter": 1.5, "slope_cm-1_per_GPa": 1.8, "kinetic_energy_and_motion": "Y 69%, Cu 31%"}, {"frequency_cm-1": 105, "symmetry": "B2g", "allowed_in": "Raman", "gruneisen_parameter": 2.2, "slope_cm-1_per_GPa": 2.8, "kinetic_energy_and_motion": "Y 100%"}, {"frequency_cm-1": 122, "symmetry": "B1u", "allowed_in": "infrared", "gruneisen_parameter": 2.2, "slope_cm-1_per_GPa": 3.3, "kinetic_energy_and_motion": "Cu 63%, Y 37%"}, {"frequency_cm-1": 130, "symmetry": "B3g", "allowed_in": "Raman", "gruneisen_parameter": 2.6, "slope_cm-1_per_GPa": 4.1, "kinetic_energy_and_motion": "Y 60%, Cu 40%"}, {"frequency_cm-1": 131, "symmetry": "B1g", "allowed_in": "Raman", "gruneisen_parameter": 1.2, "slope_cm-1_per_GPa": 1.9, "kinetic_energy_and_motion": "Y 63%, Cu 37%"}, {"frequency_cm-1": 132, "symmetry": "Ag", "allowed_in": "Raman", "gruneisen_parameter": 1.2, "slope_cm-1_per_GPa": 1.9, "kinetic_energy_and_motion": "Y 52%, Cu 48%"}, {"frequency_cm-1": 135, "symmetry": "B2u", "allowed_in": "infrared", "gruneisen_parameter": 1.8, "slope_cm-1_per_GPa": 3.0, "kinetic_energy_and_motion": "Cu 56%, Y 42%"}, {"frequency_cm-1": 147, "symmetry": "B3u", "allowed_in": "infrared", "gruneisen_parameter": 1.5, "slope_cm-1_per_GPa": 2.6, "kinetic_energy_and_motion": "Cu 62%, Y 38%"}, {"frequency_cm-1": 151, "symmetry": "B3g", "allowed_in": "Raman", "gruneisen_parameter": 1.1, "slope_cm-1_per_GPa": 2.0, "kinetic_energy_and_motion": "Y 79%, Cu 21%"}, {"frequency_cm-1": 161, "symmetry": "B2u", "allowed_in": "infrared", "gruneisen_parameter": 1.7, "slope_cm-1_per_GPa": 3.4, "kinetic_energy_and_motion": "Y 87%"}, {"frequency_cm-1": 162, "symmetry": "B1u", "allowed_in": "infrared", "gruneisen_parameter": 2.1, "slope_cm-1_per_GPa": 4.1, "kinetic_energy_and_motion": "Y 98%"}, {"frequency_cm-1": 163, "symmetry": "B3u", "allowed_in": "infrared", "gruneisen_parameter": 1.3, "slope_cm-1_per_GPa": 2.6, "kinetic_energy_and_motion": "Y 79%, Cu 19%"}, {"frequency_cm-1": 164, "symmetry": "B1g", "allowed_in": "Raman", "gruneisen_parameter": 1.2, "slope_cm-1_per_GPa": 2.3, "kinetic_energy_and_motion": "Y 61%, Cu 39%"}, {"frequency_cm-1": 179, "symmetry": "Ag", "allowed_in": "Raman", "gruneisen_parameter": 1.62, "slope_cm-1_per_GPa": 3.5, "kinetic_energy_and_motion": "Y 79%, Cu 21%"}, {"frequency_cm-1": 190, "symmetry": "Ag", "allowed_in": "Raman", "gruneisen_parameter": 1.49, "slope_cm-1_per_GPa": 3.5, "kinetic_energy_and_motion": "Y 100%"}, {"frequency_cm-1": 200, "symmetry": "B3g", "allowed_in": "Raman", "gruneisen_parameter": 1.73, "slope_cm-1_per_GPa": 4.2, "kinetic_energy_and_motion": "Y 100%"}, {"frequency_cm-1": 251, "symmetry": "B1u", "allowed_in": "infrared", "gruneisen_parameter": 3.24, "slope_cm-1_per_GPa": 9.9, "kinetic_energy_and_motion": "O 93%; stretches Y–O"}, {"frequency_cm-1": 261, "symmetry": "B2u", "allowed_in": "infrared", "gruneisen_parameter": 6.0, "slope_cm-1_per_GPa": 19.1, "kinetic_energy_and_motion": "O 94%; stretches Y–O"}, {"frequency_cm-1": 282, "symmetry": "B2u", "allowed_in": "infrared", "gruneisen_parameter": 2.42, "slope_cm-1_per_GPa": 8.3, "kinetic_energy_and_motion": "O 92%; stretches Y–O"}, {"frequency_cm-1": 291, "symmetry": "B1u", "allowed_in": "infrared", "gruneisen_parameter": 2.02, "slope_cm-1_per_GPa": 7.2, "kinetic_energy_and_motion": "O 96%; stretches Y–O"}, {"frequency_cm-1": 297, "symmetry": "Au", "allowed_in": "neither Raman nor infrared", "gruneisen_parameter": 2.26, "slope_cm-1_per_GPa": 8.2, "kinetic_energy_and_motion": "O 97%; stretches Y–O"}, {"frequency_cm-1": 307, "symmetry": "B3u", "allowed_in": "infrared", "gruneisen_parameter": 1.99, "slope_cm-1_per_GPa": 7.4, "kinetic_energy_and_motion": "O 94%; stretches Y–O"}], "bulk_modulus_GPa": 82, "percent_change_of_axes_for_1_percent_of_volume": {"a": 0.28, "b": 0.34, "c": 0.38}}, "ground_state": {"method": "r²SCAN", "program": "dft", "energy_above_hull_meV_per_atom": 40, "magnetic_order": "ferromagnetic", "kind_of_order_is_decided_in_this_method": false}, "notes_on_the_results": {"notes": ["The line at 11 cm⁻¹ moves too unevenly on the two sides to have a single slope. Squeezing and stretching give Grüneisen parameters of 2864.42 and 5467.08. Any other figure for such a line is the mean of the two sides', and counts as no value.", "If it's really a metal, free electrons largely hide the infrared lines.", "The lowest frequency is too near zero to tell whether the crystal would distort, since for such a vibration a real one under 20 cm⁻¹ can't be told from an imaginary one.", "Its harmonic spectrum, by frozen waves, isn't settled, since shifts of the atoms by about 0.003 Å changed the energy or the moments by more than harmonic forces allow. So its stability isn't known, and the same may have spoilt the numbers here.", "The remaining notes are on the crystal's structure and ground state.", "The magnetic order is undecided, since the lowest states are too close to rank with confidence. DFT often gives a metal weak moments that the real one lacks, so this one's may not be real."]}, "run_times": {"this_property": ["r²SCAN relaxation in a fixed cell, 6 runs (10 atoms, 432 k-points, spin-polarised): from 34 s (2 steps) to 60 s (4 steps) on 16 vCPUs (AMD EPYC), summing to 4.8 min.", "r²SCAN finite-difference Γ-point phonons with their ground state, 3 runs (10 atoms, 432 k-points, spin-polarised): 13 to 31 min each on 16 vCPUs, summing to 72 min.", "Together these used 21 vCPU-hours."]}}